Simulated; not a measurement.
{"formula": "Sc4Pd2ZnAl", "space_group": "R-3m", "property": "relaxed structure and formation energy", "method": {"name": "r²SCAN", "program": "dft", "known_error": "On alloys and other crystals with few anions or none in our tests, it missed measured formation enthalpies by 0.05 eV per atom and volumes by 1.5% on average. Its competing phases and elements may have used any of our builds. Put on one zero, their energies agreed within 0.13 meV per atom in nine of ten, but about one magnetic run in fifty ended in another state."}, "notes": ["A learned potential took the relaxation's first steps, and DFT finished it. No distortion of lower symmetry was looked for, except any that an order of spins or orbitals brings, so the crystal may be unstable against one.", "The hull is built from a list of measured and predicted phases of these elements, in the same method. Most of those were relaxed by a learned potential and then loosely by DFT, which in a few left the potential's cell as it was.", "In our tests the cohesive energies of 22 transition metals missed by 0.4 eV per atom on average, and a compound carries its elements' errors in proportion.", "The states at the Fermi level are averaged over about 0.1 eV.", "A label such as Sc1 counts that element's sites, in the structure's order.", "Our list of phases has no other structure of this formula, so none was compared."], "structure": {"cell": {"a": 4.71, "c": 23.093}, "sites": [["Sc", "6c", 0, 0, 0.1225], ["Sc", "6c", 0, 0, 0.373], ["Pd", "6c", 0, 0, 0.245], ["Zn", "3a", 0, 0, 0], ["Al", "3b", 0, 0, 0.5]], "relaxed_in": "r²SCAN", "before_relaxation": {"source": "a calculated one from the Alexandria database", "space_group": "R-3m", "cell": {"a": 4.728, "c": 23.218}, "sites": [["Sc", "6c", 0, 0, 0.1228], ["Sc", "6c", 0, 0, 0.3733], ["Pd", "6c", 0, 0, 0.2457], ["Zn", "3a", 0, 0, 0], ["Al", "3b", 0, 0, 0.5]]}}, "values": {"formation_energy_eV_per_atom": -0.654, "energy_above_hull_meV_per_atom": 37, "cohesive_energy_eV_per_atom": 4.33, "band_gap_eV": 0.0, "states_at_fermi_level_per_eV_per_atom": 0.61, "unenhanced_sommerfeld_coefficient_mJ_per_K2_per_mol_of_atoms": 1.44, "density_g_per_cm3": 5.45, "volume_Å3_per_atom": 18.48, "magnetic_order": "none", "dimensions_of_bonding": 3, "is_polar": false, "nearest_neighbours_Å": {"Sc–Pd": 2.83, "Sc–Zn": 2.83, "Sc–Al": 2.9}, "neighbours": {"Sc1": "4 Pd at 2.83 Å, 1 Zn at 2.83 Å, 3 Al at 2.90 Å and 6 Sc (3 at 3.33 and 3 at 3.40 Å)", "Sc2": "3 Zn at 2.87 Å, 1 Al at 2.93 Å, 4 Pd (3 at 2.94 and 1 at 2.95 Å) and 6 Sc (3 at 3.28 and 3 at 3.33 Å)", "Pd": "8 Sc (4 at 2.83, 3 at 2.94 and 1 at 2.95 Å) and 3 Al at 3.27 Å", "Zn": "8 Sc (2 at 2.83 and 6 at 2.87 Å) [cube]", "Al": "8 Sc (6 at 2.90 and 2 at 2.93 Å) and 6 Pd at 3.27 Å"}, "shortest_distances_of_other_pairs_Å": {"Pd–Zn": 3.4}, "lowest_mixture_of_other_formulas": [{"formula": "Sc2Pd", "space_group": "Fd-3m", "share_of_atoms": 0.321, "formation_energy_eV_per_atom": -0.662, "structure_is_from": "the Materials Project"}, {"formula": "Sc6Pd5Al7", "space_group": "P6_3/mcm", "share_of_atoms": 0.321, "formation_energy_eV_per_atom": -0.864, "structure_is_by_analogy": true}, {"formula": "Sc6PdZn5", "space_group": "Cmmm", "share_of_atoms": 0.214, "formation_energy_eV_per_atom": -0.493, "structure_is_from": "Alexandria"}, {"formula": "Sc2PdZn", "space_group": "P4/mmm", "share_of_atoms": 0.143, "formation_energy_eV_per_atom": -0.663, "structure_is_from": "OQMD"}], "energy_above_that_mixture_meV_per_atom": 37}, "notes_on_the_results": {"notes": ["The formation energy is relative to hcp Sc (ferromagnetic in r²SCAN, unlike the real metal; the moments lower that metal by about 40 meV per Sc atom), fcc Pd (ferromagnetic in r²SCAN, unlike the real metal; the moments lower that metal by about 10 meV per Pd atom), hcp Zn and fcc Al.", "No lower state came from starting with parallel or opposed spins."]}, "run_times": {"relaxation_and_ground_state": ["The learned potential PET-MAD, first guess at the structure, which DFT may not use (8 atoms): 15 s on 4 vCPUs (AMD EPYC).", "r²SCAN single point, 16 runs: from 7 s (8 atoms, 256 k-points, light settings) to 35 s (16 atoms, 128 k-points, spin-polarised, light settings) on 4 vCPUs (AMD EPYC), summing to 4.8 min.", "r²SCAN relaxation (8 atoms, 256 k-points, 4 steps): 16 s on 4 vCPUs (AMD EPYC).", "r²SCAN single point with band energies (8 atoms, 338 k-points, bands at 154 k-points): 8 s on 16 vCPUs (AMD EPYC).", "Together these used 24 vCPU-minutes."]}}